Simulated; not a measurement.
{"formula": "NiRhIrPt", "space_group": "P4mm", "property": "Bader charges", "method": {"name": "r²SCAN, with Bader's analysis of the density", "program": "our DFT code", "known_error": "In our tests on over 100 crystals, our DFT code's and VASP's mean charges of an element differed by 0.01 e in the median, and by about 0.3 e at most, in perchlorates, where our DFT code's match a calculation with all the electrons."}, "notes": ["A Bader charge is not an oxidation state: in a salt it's usually smaller, and in an alloy it also counts how the atoms share the space.", "Our own script averages the atoms' charges, and gives any maximum of the density on a bond between two like atoms of a non-metal or metalloid to those atoms.", "Electrons between the atoms, as in an electride, count as an atom's unless the density has a maximum there.", "The values leave out spin–orbit coupling.", "The remaining notes are on the crystal's structure and ground state.", "r²SCAN can give a metal moments that are too large, or that the real one lacks, and can choose the wrong order."], "caution": "The crystal's structure or ground state is in some doubt; see the notes after the results.", "structure": {"cell": {"a": 2.703, "c": 7.383}, "sites": [["Ni", "1a", 0, 0, 0], ["Rh", "1a", 0, 0, 0.4841], ["Ir", "1b", 0.5, 0.5, 0.2329], ["Pt", "1b", 0.5, 0.5, 0.7564]], "relaxed_in": "r²SCAN", "starting_structure": "a calculated one from the Alexandria database"}, "values": {"mean_charges_e": {"Ni": 0.36, "Rh": 0.15, "Ir": -0.18, "Pt": -0.33}, "mean_basin_volumes_Å3": {"Ni": 9.7, "Rh": 13.1, "Ir": 15.1, "Pt": 16.0}}, "ground_state": {"method": "r²SCAN", "program": "our DFT code", "energy_above_hull_meV_per_atom": 35, "magnetic_order": "antiferromagnetic", "kind_of_order_is_decided_in_this_method": false}, "notes_on_the_results": {"notes": ["The remaining notes are on the crystal's structure and ground state.", "The magnetic order is undecided, since the lowest states are too close to rank with confidence."]}, "run_times": {"this_property": ["Our DFT code, r²SCAN single point with Bader charges (8 atoms, 1,944 k-points, spin-polarised): 54 s on 16 vCPUs (AMD EPYC)."]}}